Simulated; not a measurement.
{"material": "Sb(0001) on C(110) (diamond structure)", "family": "metal films on covalent crystals", "design": {"metal": "Sb(0001)", "substrate": "diamond(110)"}, "interface": "Sb(0001) on C(110) (diamond structure)", "metal_structure": "α-arsenic", "model": "A clean film on a clean face, at 0 K. It is strained to a common cell with at least six of its atoms to a layer, and never to a smaller one or a multiple of that, even where the two lattices match, so it usually meets the face at many different sites. The work of adhesion is the work to part them, or twice the metal's surface energy if that is less. The contact angle follows from it by the Young–Dupré equation.", "method": "r²SCAN+rVV10 with PAW at 450 eV, in the DFT code. The learned potential PET-MAD searched for the face's reconstruction and the film's placing, and DFT relaxed the lowest that it found, with the ceramic's lower half held and the film's outer layers rigid. There is no dipole correction. The metal's surface energy is for the film's own strain, by r²SCAN+rVV10, with its own PAW datasets and a smooth cutoff centred on 300 eV. The crystal was strained in the plane as the film is, and its planes' spacing was relaxed. A slab of eight such planes, with one cell in the plane and so no room to reconstruct, was relaxed along its normal, and counted from that crystal. Left free, its planes had moved sideways by under 0.5 Å. With no strain that method gives 0.29 J/m², against 0.30 at 450 eV in the DFT code. Each material's crystal, the ceramic's surface energy and an insulator's band edges were calculated once beforehand, and aren't among this design's timed runs. The crystals and edges are from the DFT code, and a surface energy whose method isn't given above is from the DFT code.", "check_against_measurements": {"summary": "This method failed its check. The work of adhesion was compared with published wetting, mostly read at second hand. Nearly all is of liquid drops, whose works were divided by 0.78, the median ratio of the liquids' measured tensions to the calculated surface energies. On 27 pairs, changes were 0.65 J/m² off, where 0.45 was allowed and predicting none gives 0.61, and the values were 0.7 J/m² too high on average, perhaps because the measured faces were oxidised. Changes of metal on one crystal were 0.44 off, against 0.70, and changes of crystal 0.92, against 0.36. The angle was not scored, and the height and the barrier are unchecked. Only six of the listed crystals were compared, and no film of Sb, Bi or a compound.", "properties": {}}, "caution": "Some of these results are doubtful; see the notes after them.", "work_of_adhesion_J_per_m2": 0.48, "work_to_part_J_per_m2": 1.79, "work_to_part_before_sides_relax_J_per_m2": 2.99, "work_to_part_by_PET_MAD_J_per_m2": 1.42, "given_back_as_sides_relax_J_per_m2": {"film": 0.28, "ceramic": 0.92}, "contact_angle_degrees": 0, "metal_surface_energy_J_per_m2": 0.24, "ceramic_surface_energy_mean_of_both_faces_J_per_m2": 5.98, "first_layer_above_highest_ceramic_atom_angstrom": 1.63, "first_layer_to_nearest_ceramic_atom": {"Sb–C": {"least_angstrom": 2.23, "mean_angstrom": 2.25, "film_atoms": 7, "film_atoms_near_the_least": 7, "near_means_within_angstrom": 0.35}}, "in_the_top_angstrom_of_a_cell_of_the_bare_face": "4 C", "area_angstrom2": 107.4, "film_principal_strains": [-0.0034, -0.0507], "angle_as_laid_between_film_shortest_in_plane_bond_and_face_shortest_repeat_degrees": 31.2, "k_mesh": [4, 2, 1], "electron_barrier_with_HSE06_edges_eV": 3.96, "ceramic_HSE06_gap_on_its_mesh_eV": 5.34, "barrier_range_over_the_middle_atoms_eV": 0.24, "barrier_definition": "The bulk's HSE06 conduction edge, lined up on the electrostatic potential at the slab's middle atoms, less the slab's r²SCAN+rVV10 Fermi level. The range is the span of those atoms' line-ups. That span is between single sites of a thin, relaxed slab, and isn't the mean's error. In 173 test designs the innermost atoms alone moved the mean by at most about 0.25 eV.", "bulk_HSE06_and_r2SCAN_edges_seconds_on_16_CPUs": 7, "crystals": ["Sb is indexed in R-3m, with a = 4.328 Å, c = 11.344 Å, as DFT relaxed it. It started from the Crystallography Open Database's entry 9009655, which PET-MAD relaxed first."], "structure_relaxed_by_PET_MAD": {"cell_angstrom": [[0.0, 7.116, 0.0], [-15.096, -3.558, 0.0], [0.0, 0.0, 29.37]], "elements": ["C", "C", "C", "C", "C", "C", "C", "C", "C", "C", "C", "C", "C", "C", "C", "C", "C", "C", "C", "C", "C", "C", "C", "C", "C", "C", "C", "C", "C", "C", "C", "C", "C", "C", "C", "C", "C", "C", "C", "C", "C", "C", "C", "C", "C", "C", "C", "C", "C", "C", "C", "C", "C", "C", "C", "C", "C", "C", "C", "C", "C", "C", "C", "C", "C", "C", "C", "C", "C", "C", "C", "C", "C", "C", "C", "C", "C", "C", "C", "C", "C", "C", "C", "C", "C", "C", "C", "C", "C", "C", "C", "C", "C", "C", "C", "C", "C", "C", "C", "C", "C", "C", "C", "C", "C", "C", "C", "C", "C", "C", "C", "C", "C", "C", "C", "C", "C", "C", "C", "C", "C", "C", "C", "C", "C", "C", "C", "C", "C", "C", "C", "C", "C", "C", "C", "C", "C", "C", "C", "C", "C", "C", "C", "C", "C", "C", "C", "C", "C", "C", "C", "C", "C", "C", "C", "C", "C", "C", "C", "C", "C", "C", "C", "C", "C", "C", "C", "C", "Sb", "Sb", "Sb", "Sb", "Sb", "Sb", "Sb", "Sb", "Sb", "Sb", "Sb", "Sb", "Sb", "Sb", "Sb", "Sb", "Sb", "Sb", "Sb", "Sb", "Sb", "Sb", "Sb", "Sb", "Sb", "Sb", "Sb", "Sb", "Sb", "Sb", "Sb", "Sb", "Sb", "Sb", "Sb", "Sb", "Sb", "Sb", "Sb", "Sb", "Sb", "Sb"], "positions_angstrom": [[-6.29, 2.775, 5.503], [-6.29, -0.784, 5.503], [-1.258, 2.775, 5.503], [-1.258, 6.333, 5.503], [-11.321, -0.784, 5.503], [-11.321, 2.775, 5.503], [-8.805, 2.775, 5.503], [-8.805, -0.784, 5.503], [-3.774, 2.775, 5.503], [-3.774, -0.784, 5.503], [-13.837, -0.784, 5.503], [-13.837, 2.775, 5.503], [-7.547, -0.105, 5.5], [-7.547, 3.453, 5.5], [-2.516, -0.105, 5.5], [-2.516, 3.453, 5.5], [-12.579, 3.453, 5.5], [-12.579, -0.105, 5.5], [-10.063, -0.105, 5.5], [-10.063, 3.453, 5.5], [-5.032, -0.105, 5.5], [-5.032, 3.453, 5.5], [-15.095, 3.453, 5.5], [-15.095, -0.105, 5.5], [-10.063, 0.923, 6.558], [-10.063, 4.481, 6.558], [-5.032, 0.923, 6.558], [-5.032, 4.481, 6.558], [-15.095, -2.635, 6.558], [-15.095, 0.923, 6.558], [-7.548, 0.923, 6.558], [-7.548, 4.481, 6.558], [-2.516, 0.923, 6.558], [-2.516, 4.481, 6.558], [-12.579, -2.635, 6.558], [-12.579, 0.923, 6.558], [-6.29, 1.745, 6.558], [-6.29, 5.303, 6.558], [-1.258, 1.745, 6.558], [-1.258, 5.303, 6.558], [-11.321, -1.813, 6.558], [-11.321, 1.745, 6.558], [-8.805, 1.745, 6.558], [-8.805, -1.813, 6.558], [-3.774, 1.745, 6.558], [-3.774, 5.303, 6.558], [-13.837, -1.813, 6.558], [-13.837, 1.745, 6.558], [-6.29, 2.672, 7.852], [-6.29, -0.886, 7.852], [-1.258, 2.672, 7.852], [-1.258, 6.23, 7.852], [-11.322, -0.886, 7.852], [-11.322, 2.672, 7.852], [-8.806, 2.672, 7.852], [-8.806, -0.886, 7.852], [-3.774, 2.672, 7.852], [-3.774, -0.886, 7.852], [-13.838, -0.886, 7.852], [-13.838, 2.672, 7.852], [-7.548, -0.003, 7.852], [-7.548, 3.555, 7.852], [-2.516, -0.003, 7.852], [-2.516, 3.555, 7.852], [-12.58, 3.555, 7.852], [-12.58, -0.003, 7.852], [-10.064, -0.003, 7.852], [-10.064, 3.555, 7.852], [-5.032, -0.003, 7.852], [-5.032, 3.555, 7.852], [-15.095, 3.555, 7.852], [-15.095, -0.003, 7.852], [-10.064, 0.89, 9.108], [-10.064, 4.448, 9.108], [-5.032, 0.89, 9.108], [-5.032, 4.448, 9.108], [0.0, 0.89, 9.108], [0.0, 4.448, 9.108], [-7.548, 0.89, 9.108], [-7.548, 4.448, 9.108], [-2.516, 0.89, 9.108], [-2.516, 4.448, 9.108], [-12.58, -2.669, 9.108], [-12.58, 0.89, 9.108], [-8.806, 1.779, 9.108], [-8.806, -1.779, 9.108], [-3.774, 1.779, 9.108], [-3.774, 5.337, 9.108], [-13.838, -1.779, 9.108], [-13.838, 1.779, 9.108], [-6.29, 1.779, 9.108], [-6.29, 5.337, 9.108], [-1.258, 1.779, 9.108], [-1.258, 5.337, 9.108], [-11.322, -1.779, 9.108], [-11.322, 1.779, 9.108], [-6.284, 2.669, 10.374], [-6.296, -0.888, 10.374], [-1.257, 2.674, 10.372], [-1.26, 6.226, 10.362], [-11.323, -0.884, 10.372], [-11.32, 2.668, 10.362], [-8.81, 2.673, 10.372], [-8.802, -0.892, 10.368], [-3.778, 2.666, 10.368], [-3.769, -0.885, 10.373], [-13.838, -0.887, 10.358], [-13.838, 2.674, 10.369], [-7.549, 0.003, 10.37], [-7.544, 3.551, 10.374], [-2.512, 0.002, 10.37], [-2.52, 3.553, 10.373], [-12.576, 3.557, 10.367], [-12.583, 0.0, 10.368], [-10.06, -0.005, 10.373], [-10.068, 3.559, 10.369], [-5.035, -0.007, 10.374], [-5.031, 3.561, 10.371], [-15.099, 3.557, 10.367], [-15.092, 0.0, 10.368], [-10.058, 0.884, 11.64], [-10.071, 4.469, 11.641], [-5.037, 0.876, 11.639], [-5.027, 4.484, 11.65], [-15.099, -2.656, 11.629], [-15.09, 0.903, 11.636], [-7.554, 0.926, 11.649], [-7.544, 4.435, 11.639], [-2.51, 0.912, 11.642], [-2.523, 4.442, 11.641], [-12.577, -2.656, 11.63], [-12.586, 0.903, 11.635], [-8.813, 1.785, 11.636], [-8.801, -1.81, 11.639], [-3.78, 1.748, 11.639], [-3.767, 5.342, 11.637], [-13.838, -1.814, 11.639], [-13.838, 1.79, 11.633], [-6.283, 1.772, 11.648], [-6.298, 5.331, 11.647], [-1.255, 1.79, 11.637], [-1.26, 5.295, 11.648], [-11.325, -1.768, 11.637], [-11.321, 1.737, 11.648], [-6.243, 2.717, 12.876], [-6.337, -0.841, 12.877], [-1.24, 2.721, 12.896], [-1.257, 6.298, 12.741], [-11.339, -0.837, 12.896], [-11.323, 2.739, 12.742], [-8.841, 2.712, 12.885], [-8.779, -0.872, 12.815], [-3.802, 2.686, 12.816], [-3.738, -0.846, 12.885], [-13.838, -0.822, 12.74], [-13.837, 2.726, 12.883], [-7.58, -0.025, 12.825], [-7.538, 3.504, 12.9], [-2.47, -0.043, 12.852], [-2.546, 3.493, 12.891], [-12.551, 3.514, 12.862], [-12.621, -0.044, 12.865], [-10.034, -0.064, 12.891], [-10.11, 3.514, 12.852], [-5.042, -0.055, 12.9], [-5.002, 3.532, 12.824], [-15.124, 3.513, 12.861], [-15.055, -0.042, 12.866], [-16.141, 4.757, 14.549], [-13.832, 8.31, 14.536], [-20.26, 4.994, 14.578], [-18.478, 8.353, 14.563], [-24.266, 4.79, 14.556], [-22.487, 8.551, 14.575], [-26.613, 1.198, 14.547], [-16.166, 9.367, 16.105], [-13.831, 5.793, 16.102], [-20.34, 2.59, 16.439], [-18.142, 6.011, 16.399], [-24.599, 2.447, 16.391], [-22.399, 6.147, 16.434], [-26.586, 5.804, 16.101], [-15.982, 7.061, 18.578], [-13.825, 3.503, 18.578], [-20.295, 7.061, 18.578], [-18.138, 3.503, 18.578], [-24.608, 7.061, 18.578], [-22.451, 3.503, 18.578], [-26.764, 3.503, 18.578], [-15.982, 4.689, 20.088], [-13.825, 8.247, 20.088], [-20.295, 4.689, 20.088], [-18.138, 8.247, 20.088], [-24.608, 4.689, 20.088], [-22.451, 8.247, 20.088], [-26.764, 1.131, 20.088], [-15.982, 9.433, 22.359], [-13.825, 5.875, 22.359], [-20.295, 2.317, 22.359], [-18.138, 5.875, 22.359], [-24.608, 2.317, 22.359], [-22.451, 5.875, 22.359], [-26.764, 5.875, 22.359], [-15.982, 7.061, 23.87], [-13.825, 3.503, 23.87], [-20.295, 7.061, 23.87], [-18.138, 3.503, 23.87], [-24.608, 7.061, 23.87], [-22.451, 3.503, 23.87], [-26.764, 3.503, 23.87]]}, "structure_relaxed_by_DFT": {"cell_angstrom": [[0.0, 7.116, 0.0], [-15.096, -3.558, 0.0], [0.0, 0.0, 29.37]], "elements": ["C", "C", "C", "C", "C", "C", "C", "C", "C", "C", "C", "C", "C", "C", "C", "C", "C", "C", "C", "C", "C", "C", "C", "C", "C", "C", "C", "C", "C", "C", "C", "C", "C", "C", "C", "C", "C", "C", "C", "C", "C", "C", "C", "C", "C", "C", "C", "C", "C", "C", "C", "C", "C", "C", "C", "C", "C", "C", "C", "C", "C", "C", "C", "C", "C", "C", "C", "C", "C", "C", "C", "C", "C", "C", "C", "C", "C", "C", "C", "C", "C", "C", "C", "C", "C", "C", "C", "C", "C", "C", "C", "C", "C", "C", "C", "C", "C", "C", "C", "C", "C", "C", "C", "C", "C", "C", "C", "C", "C", "C", "C", "C", "C", "C", "C", "C", "C", "C", "C", "C", "C", "C", "C", "C", "C", "C", "C", "C", "C", "C", "C", "C", "C", "C", "C", "C", "C", "C", "C", "C", "C", "C", "C", "C", "C", "C", "C", "C", "C", "C", "C", "C", "C", "C", "C", "C", "C", "C", "C", "C", "C", "C", "C", "C", "C", "C", "C", "C", "Sb", "Sb", "Sb", "Sb", "Sb", "Sb", "Sb", "Sb", "Sb", "Sb", "Sb", "Sb", "Sb", "Sb", "Sb", "Sb", "Sb", "Sb", "Sb", "Sb", "Sb", "Sb", "Sb", "Sb", "Sb", "Sb", "Sb", "Sb", "Sb", "Sb", "Sb", "Sb", "Sb", "Sb", "Sb", "Sb", "Sb", "Sb", "Sb", "Sb", "Sb", "Sb"], "positions_angstrom": [[-6.29, 2.775, 5.503], [-6.29, -0.784, 5.503], [-1.258, 2.775, 5.503], [-1.258, 6.333, 5.503], [-11.321, -0.784, 5.503], [-11.321, 2.775, 5.503], [-8.805, 2.775, 5.503], [-8.805, -0.784, 5.503], [-3.774, 2.775, 5.503], [-3.774, -0.784, 5.503], [-13.837, -0.784, 5.503], [-13.837, 2.775, 5.503], [-7.547, -0.105, 5.5], [-7.547, 3.453, 5.5], [-2.516, -0.105, 5.5], [-2.516, 3.453, 5.5], [-12.579, 3.453, 5.5], [-12.579, -0.105, 5.5], [-10.063, -0.105, 5.5], [-10.063, 3.453, 5.5], [-5.032, -0.105, 5.5], [-5.032, 3.453, 5.5], [-15.095, 3.453, 5.5], [-15.095, -0.105, 5.5], [-10.063, 0.923, 6.558], [-10.063, 4.481, 6.558], [-5.032, 0.923, 6.558], [-5.032, 4.481, 6.558], [-15.095, -2.635, 6.558], [-15.095, 0.923, 6.558], [-7.548, 0.923, 6.558], [-7.548, 4.481, 6.558], [-2.516, 0.923, 6.558], [-2.516, 4.481, 6.558], [-12.579, -2.635, 6.558], [-12.579, 0.923, 6.558], [-6.29, 1.745, 6.558], [-6.29, 5.303, 6.558], [-1.258, 1.745, 6.558], [-1.258, 5.303, 6.558], [-11.321, -1.813, 6.558], [-11.321, 1.745, 6.558], [-8.805, 1.745, 6.558], [-8.805, -1.813, 6.558], [-3.774, 1.745, 6.558], [-3.774, 5.303, 6.558], [-13.837, -1.813, 6.558], [-13.837, 1.745, 6.558], [-6.29, 2.672, 7.852], [-6.29, -0.886, 7.852], [-1.258, 2.672, 7.852], [-1.258, 6.23, 7.852], [-11.322, -0.886, 7.852], [-11.322, 2.672, 7.852], [-8.806, 2.672, 7.852], [-8.806, -0.886, 7.852], [-3.774, 2.672, 7.852], [-3.774, -0.886, 7.852], [-13.838, -0.886, 7.852], [-13.838, 2.672, 7.852], [-7.548, -0.003, 7.852], [-7.548, 3.555, 7.852], [-2.516, -0.003, 7.852], [-2.516, 3.555, 7.852], [-12.58, 3.555, 7.852], [-12.58, -0.003, 7.852], [-10.064, -0.003, 7.852], [-10.064, 3.555, 7.852], [-5.032, -0.003, 7.852], [-5.032, 3.555, 7.852], [-15.095, 3.555, 7.852], [-15.095, -0.003, 7.852], [-10.064, 0.89, 9.108], [-10.064, 4.448, 9.108], [-5.032, 0.89, 9.108], [-5.032, 4.448, 9.108], [0.0, 0.89, 9.108], [0.0, 4.448, 9.108], [-7.548, 0.89, 9.108], [-7.548, 4.448, 9.108], [-2.516, 0.89, 9.108], [-2.516, 4.448, 9.108], [-12.58, -2.669, 9.108], [-12.58, 0.89, 9.108], [-8.806, 1.779, 9.108], [-8.806, -1.779, 9.108], [-3.774, 1.779, 9.108], [-3.774, 5.337, 9.108], [-13.838, -1.779, 9.108], [-13.838, 1.779, 9.108], [-6.29, 1.779, 9.108], [-6.29, 5.337, 9.108], [-1.258, 1.779, 9.108], [-1.258, 5.337, 9.108], [-11.322, -1.779, 9.108], [-11.322, 1.779, 9.108], [-6.285, 2.672, 10.37], [-6.295, -0.886, 10.37], [-1.258, 2.675, 10.372], [-1.259, 6.226, 10.359], [-11.322, -0.883, 10.372], [-11.32, 2.668, 10.359], [-8.81, 2.674, 10.37], [-8.802, -0.892, 10.366], [-3.777, 2.666, 10.366], [-3.769, -0.884, 10.369], [-13.838, -0.887, 10.354], [-13.838, 2.674, 10.37], [-7.549, 0.006, 10.368], [-7.544, 3.552, 10.37], [-2.511, 0.0, 10.371], [-2.521, 3.552, 10.373], [-12.575, 3.555, 10.371], [-12.583, -0.001, 10.371], [-10.059, -0.006, 10.374], [-10.069, 3.559, 10.371], [-5.035, -0.006, 10.37], [-5.03, 3.564, 10.368], [-15.1, 3.555, 10.371], [-15.092, -0.002, 10.371], [-10.054, 0.879, 11.644], [-10.071, 4.465, 11.635], [-5.038, 0.878, 11.633], [-5.026, 4.484, 11.632], [-15.101, -2.659, 11.628], [-15.088, 0.895, 11.633], [-7.553, 0.926, 11.634], [-7.541, 4.436, 11.633], [-2.508, 0.907, 11.635], [-2.525, 4.437, 11.644], [-12.574, -2.659, 11.628], [-12.587, 0.895, 11.633], [-8.812, 1.79, 11.633], [-8.8, -1.808, 11.633], [-3.779, 1.75, 11.632], [-3.767, 5.348, 11.632], [-13.837, -1.815, 11.635], [-13.838, 1.786, 11.64], [-6.283, 1.781, 11.64], [-6.296, 5.338, 11.64], [-1.256, 1.79, 11.643], [-1.26, 5.29, 11.648], [-11.324, -1.769, 11.644], [-11.32, 1.732, 11.648], [-6.247, 2.723, 12.869], [-6.331, -0.834, 12.868], [-1.248, 2.725, 12.898], [-1.257, 6.292, 12.727], [-11.331, -0.833, 12.898], [-11.323, 2.734, 12.727], [-8.83, 2.72, 12.877], [-8.774, -0.881, 12.814], [-3.804, 2.678, 12.813], [-3.749, -0.839, 12.876], [-13.838, -0.829, 12.726], [-13.838, 2.728, 12.877], [-7.58, -0.003, 12.823], [-7.538, 3.506, 12.888], [-2.471, -0.039, 12.865], [-2.548, 3.492, 12.888], [-12.553, 3.511, 12.865], [-12.618, -0.043, 12.882], [-10.031, -0.066, 12.888], [-10.108, 3.52, 12.865], [-5.041, -0.052, 12.888], [-4.998, 3.555, 12.822], [-15.122, 3.512, 12.864], [-15.057, -0.043, 12.882], [-16.197, 4.723, 14.541], [-13.84, 8.278, 14.525], [-20.224, 5.051, 14.517], [-18.632, 8.339, 14.52], [-24.144, 4.783, 14.523], [-22.55, 8.609, 14.518], [-26.577, 1.167, 14.542], [-16.248, 9.338, 16.043], [-13.838, 5.806, 16.076], [-20.383, 2.675, 16.383], [-18.11, 6.084, 16.388], [-24.663, 2.527, 16.392], [-22.385, 6.232, 16.384], [-26.526, 5.784, 16.044], [-15.986, 7.106, 18.492], [-13.83, 3.548, 18.492], [-20.3, 7.106, 18.492], [-18.143, 3.548, 18.492], [-24.613, 7.106, 18.492], [-22.456, 3.548, 18.492], [-26.769, 3.548, 18.492], [-15.987, 4.734, 20.002], [-13.83, 8.292, 20.002], [-20.3, 4.734, 20.002], [-18.143, 8.292, 20.002], [-24.613, 4.734, 20.002], [-22.456, 8.292, 20.002], [-26.769, 1.176, 20.002], [-15.987, 9.478, 22.273], [-13.83, 5.92, 22.273], [-20.3, 2.362, 22.273], [-18.143, 5.92, 22.273], [-24.613, 2.362, 22.273], [-22.456, 5.92, 22.273], [-26.769, 5.92, 22.273], [-15.986, 7.106, 23.783], [-13.83, 3.548, 23.783], [-20.3, 7.106, 23.783], [-18.143, 3.548, 23.783], [-24.613, 7.106, 23.783], [-22.456, 3.548, 23.783], [-26.769, 3.548, 23.783]]}, "work_of_adhesion_is_capped": "The calculated work to part is larger than the metal's own work of cohesion, so the work of adhesion is the latter. The work to part is the interface's, and a margin of under about 0.1 J/m² doesn't settle which would break first.", "notes_on_the_results": {"warnings": ["To fit the cell, the film's area is reduced by over 5%. The metal's surface energy is that strained film's. The comparison with measurements used unstrained ones, so it doesn't test this one.", "The work to part, the contact angle and any cap on the work of adhesion are the strained film's too. A thick film or a drop would shed the strain, and its values would need a less strained cell."]}, "run_times": ["search of a film's placings with PET-MAD (210 atoms): 160 s on 16 vCPUs (AMD EPYC).", "r²SCAN+rVV10 relaxation of a slab, 5 runs (42 to 210 atoms): 35 to 620 s each on 16 vCPUs (AMD EPYC, Intel Xeon).", "r²SCAN+rVV10 levels of a slab (210 atoms): 105 s on 16 vCPUs (AMD EPYC).", "r²SCAN+rVV10 relaxation of a metal's crystal and slab, 4 runs (2 to 8 atoms): 15 to 34 s each on 16 vCPUs (AMD EPYC, Intel Xeon)."]}